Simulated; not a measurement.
{"formula": "Rb3Ge2I7", "space_group": "I4/mmm", "property": "orbital make-up of the electronic states", "method": {"name": "r²SCAN+rVV10, with Löwdin's projections of the states", "program": "our DFT code", "known_error": "In our tests on 61 crystals, our DFT code and VASP agreed within 0.05 eV on a centre and 1 point on a share nine times in ten, but another choice of orbitals often changes a share by 10 to 60% of itself, and typically moves a centre by 0.1 eV, or by 0.3 for an early metal's d and 0.7 for a metal's p."}, "notes": ["Our DFT code projects the states on free atoms' orbitals, made orthogonal by Löwdin's method, and our own script averages over energy, so counts and shares are approximate.", "A shell's centre is the mean energy of the middle 80% of its filled states, over all its element's atoms, and its marks are the means around their 10% and 90% points. Its count includes its share of the bonds, so a formally empty shell has one too.", "Energies are from the valence-band top, and states are counted down to −17 eV. A shell may have gaps between its marks, so its centre is a mean and needn't be a level. Weight in a distant band can pull a mark far out, and the centre too.", "The shares of the highest filled and the lowest empty state are means over any states that are degenerate with them. Those within 0.3 eV can differ, since a flatter band nearby can outweigh that state.", "The rest of the states lies in shells that aren't named, such as most elements' outer s, or in no orbital, as between the atoms. Most metals' empty p shells aren't projected on, so their neighbours' counts and shares take in part of that weight.", "These states are calculated without spin–orbit coupling, which would split I 5p and Rb 4p.", "The remaining notes are on the crystal's structure and ground state.", "With spin–orbit coupling a gap in r²SCAN+rVV10 is usually too narrow, so it needn't be nearer the real one than the gap without."], "caution": "The crystal's structure or ground state is in some doubt; see the notes after the results.", "structure": {"cell": {"a": 5.827, "c": 29.764}, "sites": [["Rb", "2a", 0, 0, 0], ["Rb", "4e", 0, 0, 0.1786], ["Ge", "4e", 0, 0, 0.3981], ["I", "2b", 0, 0, 0.5], ["I", "4e", 0, 0, 0.3002], ["I", "8g", 0, 0.5, 0.0968]], "relaxed_in": "r²SCAN+rVV10", "starting_structure": "a calculated one from the Alexandria database"}, "values": {"filled_shells": {"Rb 4p": {"electrons_per_atom": 6.0, "centre_eV": -11.32, "lower_mark_eV": -11.4, "upper_mark_eV": -11.3}, "Ge 4s": {"electrons_per_atom": 1.9, "centre_eV": -7.25, "lower_mark_eV": -11.2, "upper_mark_eV": -1.1}, "Ge 4p": {"electrons_per_atom": 2.0, "centre_eV": null, "lower_mark_eV": null, "upper_mark_eV": -2.0}, "I 5p": {"electrons_per_atom": 5.4, "centre_eV": -2.36, "lower_mark_eV": -4.2, "upper_mark_eV": -1.4}}, "shares_within_0.3_eV_of_the_valence_band_top_percent": {"I 5p": 60, "Ge 4s": 30, "Ge 4p": 6, "the rest": 3}, "shares_within_0.3_eV_of_the_conduction_band_bottom_percent": {"Ge 4p": 78, "I 5p": 6, "the rest": 16}, "shares_of_the_highest_filled_state_percent": {"I 5p": 64, "Ge 4s": 33, "Ge 4p": 1, "the rest": 2}, "shares_of_the_lowest_empty_state_percent": {"Ge 4p": 82, "I 5p": 2, "the rest": 16}}, "ground_state": {"method": "r²SCAN+rVV10", "program": "our DFT code", "energy_above_hull_meV_per_atom": 31, "magnetic_order": "none"}, "notes_on_the_results": {"notes": ["Part of Ge 4p lies far down, among the s bands, which pull its lower mark down to −12.6 eV, and can pull its centre too, which comes out at −4.73 eV, so neither is given as a value.", "The highest energy at which Rb 4p holds most of the states is −11.23 eV, and the next band begins 1.95 eV above that.", "The remaining notes are on the crystal's structure and ground state.", "At its size, the gap in r²SCAN+rVV10 is typically 20 to 40% too narrow, by our tests, and can be under half the real one."]}, "run_times": {"this_property": ["Our DFT code, r²SCAN+rVV10 single point with density of states (12 atoms, 5×5×5 k-mesh, 10×10×10 k-mesh for the density of states): 58 s on 16 vCPUs (Intel Xeon)."]}}